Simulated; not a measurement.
{"step": "CH2CHC(O)CHC* + O* → CHCHC(O)CHC* + OH*", "face": "Ru(0001)", "about": "Part of a network of reactions for the thermal atomic layer deposition of Ru on itself. The slab was cut from the crystal at rev-vdW-DF2's lattice (a = 2.711, c = 4.276 Å), and is 6.4 Å thick, with its lowest 50% of atoms held. In rev-vdW-DF2's tests of this slab with Cl, CO and an adatom, a finer k-mesh than the energies' moved an energy of adsorption by up to 0.01 eV (0.5%), a wider cell (where the site was the same) by 0.01 eV (0.6%), and more held layers by 0.07 eV (3.3%), where the percentages are of those energies' mean size.", "method": "Plane-wave PAW DFT in our DFT code. rev-vdW-DF2 made the structures and vibrations, from starts that learned potentials proposed, and r²SCAN+rVV10, optB88-vdW and RPBE are single points on those structures. optB88-vdW is close kin to rev-vdW-DF2, so their agreement shows little, and RPBE has no dispersion, so it binds large fragments too weakly. A star marks what is adsorbed. Each fragment is alone in its cell on a clean face, where a film that grows is crowded and rough. Energies are electronic, with no zero-point energy unless they say so. The slab is Ru64, with its lowest 32 atoms held, in a cell of 1.02 nm² by 22.5 Å, with a dipole correction. Its k-mesh is 2×2 shifted for structures and 3×3 shifted for energies, which are extrapolated from a Gaussian smearing of 0.2 eV. Each energy had a search for lower electronic states. rev-vdW-DF2's also tested for a magnet, and the other methods have spin only where it found one. Wavenumbers are with the slab held still, so by the reduced mass the stretch of a bond to one of its atoms is too low, by up to about half where that atom is much the lighter. Reactants and products are each at their lowest found, and apart, from runs that aren't among those timed here. Atoms count as bonded within 1.22 times the sum of their covalent radii plus 0.1 Å, and hollows of different stacking aren't told apart.", "search": "The learned potential PET-MAD began 18 scans and 40 guesses with the bonds half made, and refined the lowest, which it also tried at 24 other places. Another learned potential climbed from 32 copies of the lowest tops. DFT tried 2 of the lowest paths, and a lower one may exist. Moves between sites and conformers are taken to be faster than the step. One calculator jumped between all these structures, which is the likely cause of any warning on its trajectory's energy.", "known_errors": ["Against 15 barriers of small molecules on Ru, Rh, Ir and NiAl, derived from measurements (three are those of functionals that match molecular beams, one of them RPBE), the mean absolute error was 0.41 eV (46% of the mean size) in rev-vdW-DF2, 0.50 (55%) in r²SCAN+rVV10, 0.35 (39%) in optB88-vdW and 0.16 (18%) in RPBE. On average rev-vdW-DF2 put the 7 from the gas 0.56 eV (77%) too low, the 5 splittings on the surface 0.29 eV (31%) too low and the 3 recombinations 0.28 eV (22%) too high. In rev-vdW-DF2, 29 differences between them of over 0.2 eV (0.87 on average) were 58% off, and 86% had the right sign. So rev-vdW-DF2 missed our pass mark (0.2 eV and 25%, with differences under 50% off and 85% right in sign). RPBE met it. Trends between faces are barely tested. No measured case had a halogen, a precursor or a large ligand, or was on Mo or a silicide.", "A random 162 steps were searched again on PET-MAD alone, about three times as hard and from another seed. In rev-vdW-DF2 its top was over 0.1 eV lower (about 14% of a typical barrier) in 24, and that much higher in 11. Only 10 of the lower ones were converged saddles that lead to the products, and those were at most 0.5 eV lower.", "As a test of the program alone, VASP made r²SCAN+rVV10 single points on the same structures for 1099 steps of smaller fragments without spin. Its barriers differed from our DFT code's by a mean 0.004 eV (0.6% of their mean size), and by at most 0.03."], "outcome": "The top is a saddle that was converged on DFT's forces, with a negative curvature along its mode. DFT relaxations from its two sides gave the structures before and after it. Those could stop at 0.05 eV/Å, so either may be a shelf and no true minimum.", "top_above_the_reactants_eV": {"rev-vdW-DF2": 1.67, "r²SCAN+rVV10": 1.83, "optB88-vdW": 1.76, "RPBE": 1.74, "range": "0.16 eV, 9% of their mean size (0.16 eV without RPBE)"}, "reaction_energy_eV": {"rev-vdW-DF2": 0.5, "r²SCAN+rVV10": 0.53, "optB88-vdW": 0.6, "RPBE": 0.54, "range": "0.10 eV, 18% of their mean size (0.10 eV without RPBE)", "signs": "agree"}, "rates": {"about": "By transition-state theory, at kT/h over the highest in free energy of the top and the two sides, with no tunnelling, diffusion or count of equivalent paths. Where two fragments meet, a constant is per site, and is to be multiplied by both coverages. The adsorbate's atoms vibrate harmonically on a rigid slab, with imaginary modes and those under 50 cm⁻¹ raised to that, which understates the entropy of what is loosely bound.", "°C": [200, 300, 400], "forward": {"rev-vdW-DF2_zero_point_change_to_the_top_eV": -0.17, "rev-vdW-DF2_prefactor_over_the_top_at_300_°C_per_s": "4.9e+12", "log10_rate_constant_per_s": {"rev-vdW-DF2": [-3.4, -0.5, 1.5], "r²SCAN+rVV10": [-5.1, -1.9, 0.3], "optB88-vdW": [-4.3, -1.3, 0.9], "RPBE": [-4.1, -1.1, 1.0], "range": [1.7, 1.4, 1.2], "range_without_RPBE": [1.7, 1.4, 1.2]}}, "backward": {"rev-vdW-DF2_zero_point_change_to_the_top_eV": -0.11, "rev-vdW-DF2_prefactor_over_the_top_at_300_°C_per_s": "3.7e+12", "log10_rate_constant_per_s": {"rev-vdW-DF2": [1.2, 3.2, 4.6], "r²SCAN+rVV10": [-0.2, 2.1, 3.6], "optB88-vdW": [1.3, 3.3, 4.7], "RPBE": [0.9, 2.9, 4.4], "range": [1.5, 1.2, 1.1], "range_without_RPBE": [1.5, 1.2, 1.1]}}}, "in_rev-vdW-DF2": {"apart": {"CH2CHC(O)CHC*": "C to 3 Ru; C to 1 Ru (×4); O to 1 Ru", "O*": "O to 3 Ru", "CHCHC(O)CHC*": "C to 3 Ru (×2); C to 1 Ru (×3); O to 1 Ru; H to 1 Ru", "OH*": "O to 3 Ru"}, "along_the_path": {"before": {"eV_against_the_top_on_the_structures_mesh": -1.22, "parting_C8–H10_Å": 1.11, "forming_H10–O11_Å": 2.36, "bonded": "C to 3 Ru; C to 1 Ru (×2); O to 1 Ru; C to 2 Ru; O to 3 Ru"}, "top": {"eV_against_the_top_on_the_structures_mesh": 0.0, "parting_C8–H10_Å": 1.57, "forming_H10–O11_Å": 1.26, "bonded": "C to 3 Ru; C to 1 Ru (×3); O to 1 Ru; C to 2 Ru; H to 1 Ru; O to 3 Ru"}, "after": {"eV_against_the_top_on_the_structures_mesh": -0.75, "parting_C8–H10_Å": 3.06, "forming_H10–O11_Å": 0.97, "bonded": "C to 3 Ru; C to 1 Ru (×3); O to 1 Ru; C to 2 Ru; O to 3 Ru"}}, "at_the_top": {"bonds_to_the_slab_Å": {"C1–Ru(s)": [2.02, 2.02, 2.1], "C2–Ru(s)": [2.14], "C4–Ru(s)": [2.53], "O5–Ru(s)": [2.16], "C6–Ru(s)": [2.13], "C8–Ru(s)": [2.17, 2.2], "H10–Ru(s)": [1.87], "O11–Ru(s)": [2.07, 2.1, 2.17]}, "own_bonds_Å": {"C1–C2": 1.43, "C2–C4": 1.48, "C4–O5": 1.32, "C4–C6": 1.46, "C6–C8": 1.49}, "bader_charge_e": -1.9, "bader_charges_e": {"C1": -0.48, "C2": -0.12, "C4": 0.65, "O5": -1.05, "C6": -0.14, "C8": -0.39, "O11": -0.93}, "work_function_eV": {"clean": 5.3, "with_it": 5.01}, "d_band_centre_of_the_bonded_atoms_when_clean_eV": -1.46, "largest_move_of_a_slab_atom_Å": 0.2, "wavenumbers_cm-1": "1508i 144 208 269 276 310 337 414 427 435 460 470 512 518 548 584 662 705 761 764 852 973 1013 1059 1114 1188 1200 1240 1296 1467 2930 2993 3054", "structure_Å": "C1 0.00 0.00 1.32; C2 1.00 -0.72 2.06; H3 1.76 -0.24 2.67; C4 0.97 -2.20 2.05; O5 2.11 -2.86 2.16; C6 -0.30 -2.93 2.03; H7 -0.24 -3.89 2.56; C8 -1.62 -2.27 1.80; H9 -2.16 -1.82 2.65; H10 -2.40 -3.64 1.84; O11 -2.69 -4.79 1.41; Ru(s) -1.44 -0.84 0.18; Ru(s) 1.37 -0.79 -0.05; Ru(s) -0.02 1.62 0.12; Ru(s) -0.02 -3.15 -0.07; Ru(s) 2.67 -3.13 0.10; Ru(s) -2.73 -3.08 0.08; Ru(s) -1.32 -5.53 0.04; Ru(s) -4.14 -5.52 0.09"}}, "run_times": ["a search for a fragment's poses with the learned potential PET-MAD (74 atoms): 328 s on 16 vCPUs (AMD EPYC).", "a search for a step's saddles with the learned potential PET-MAD (75 atoms): 1,135 s on 16 vCPUs (AMD EPYC).", "rev-vdW-DF2 search for a saddle and its ends in our DFT code, with the learned potential PET-MAD choosing the steps (75 atoms): 513 s on 16 vCPUs (AMD EPYC).", "rev-vdW-DF2 relaxation of a slab in our DFT code (64 atoms): 29 s on 16 vCPUs (AMD EPYC).", "rev-vdW-DF2 single point on a slab in our DFT code, with a search for lower electronic states, 3 runs (64 to 75 atoms): 16 to 358 s each on 16 vCPUs (AMD EPYC).", "r²SCAN+rVV10 single point on a slab in our DFT code, with a search for lower electronic states, 2 runs (64 to 75 atoms): 130 to 182 s each on 16 vCPUs (AMD EPYC).", "optB88-vdW single point on a slab in our DFT code, with a search for lower electronic states, 2 runs (64 to 75 atoms): 32 to 71 s each on 16 vCPUs (AMD EPYC).", "RPBE single point on a slab in our DFT code, with a search for lower electronic states, 2 runs (64 to 75 atoms): 24 to 49 s each on 16 vCPUs (AMD EPYC).", "searches for saddles and their ends with a learned potential, and not DFT (75 atoms): 18 s on one shared H100.", "rev-vdW-DF2 force constants of an adsorbate by finite differences in our DFT code, 2 runs (75 atoms): 524 to 656 s each on 16 vCPUs (AMD EPYC)."]}